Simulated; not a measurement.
{"material": "amorphous Ge₁₉Se₅₁S₃₀", "family": "infrared chalcogenide glasses", "design": {"base": "Se", "second": "Ge", "second_percent": 19, "third": "S", "third_percent": 30, "fourth": null, "fourth_percent": 0}, "nominal_atomic_percent": {"Ge": 19.0, "S": 30.0, "Se": 51.0}, "method": "One cell of this glass, which learned potentials quenched from the melt and DFT then relaxed. One cell's values scatter about the glass's. The melts were cooled under a load, which was chosen to bring six trial glasses near their measured densities. So fast a quench leaves more disorder than a real glass has, and the composition may really crystallise or unmix. VASP then calculated the cells in r²SCAN+rVV10 at one k-point, without spin. A cell counts as relaxed if no force is over 0.15 eV/Å. A learned potential proposes how the ions follow a strain or a field, and directions in which it slides are pinned. That can leave one cell's modulus a fifth too high. The moduli are Voigt's averages, an upper bound. Neighbours are counted within 0.4 Å of the sum of their covalent radii but not across four-membered rings, and their means are over the atoms. The mean bond length averages each kind of bond's median. The formation energy is from the elements' crystals and molecules, whose runs had their own cutoff and k-meshes, with no correction. The electrons' responses are plain r²SCAN's. The spectrum is of independent electrons on a finer mesh, with the empty bands raised by HSE06's shift. Tauc's line is fitted where α is 100,000 to 400,000 per cm. The index is at 1550 nm, from that spectrum alone. The index leaves out the defects' absorption, below the Tauc gap or under 0.25 eV in r²SCAN. A nearly gapless cell's index can be a fifth from the others'.", "check_against_measurements": {"summary": "Against measurements on chalcogenide films and glasses, this method's mean error, and its root-mean-square error in a change, were: density 3% low and 4% (32 cases, and 1 with no value); Young's modulus 14% low and 20% (32 cases); index 7% high and 11% (18 cases); dielectric constant κ 4% high and 24% (8 cases, and 2 with no value); Tauc gap 22% low and 29% (27 cases). Over amorphous materials of all sorts, they were 1% high and 2% for 50 bond lengths, and 1% high and 13% for 53 coordination numbers. Between like materials the Tauc gap did no better than predicting no change. There were too few cases to judge dielectric constant κ. No formation energy or thermal conductivity was compared.", "properties": {"density": {"bar": "met", "least_change_taken_as_resolved": "10%"}, "Young's modulus": {"bar": "missed, with an error in a change of 20%, against a bar of 13% and 44% for predicting no change", "least_change_taken_as_resolved": "22%"}, "refractive index": {"bar": "missed, with an error in a change of 11%, against a bar of 3.5% and 22% for predicting no change", "least_change_taken_as_resolved": "13%"}, "mean bond length": {"bar": "missed, with an error in a change of 2.7% among films, against a bar of 2% and 22% for predicting no change", "least_change_taken_as_resolved": "4%"}, "mean coordination number": {"bar": "missed, with an error in a change of 13% (15% among films), against a bar of 10% and 69% for predicting no change", "least_change_taken_as_resolved": "17%"}}, "failed": {"Tauc gap, between like materials": "an error in a change of 29%, against a bar of 9% and 24% for predicting no change"}}, "atoms_in_the_cell": {"Ge": 19, "S": 30, "Se": 51}, "density_g_per_cm3": 3.538, "youngs_modulus_gpa": 11.671, "mean_coordination": 2.38, "mean_bond_length_angstrom": 2.297, "formation_energy_ev_per_atom": -0.106, "static_dielectric_constant": 6.603, "refractive_index": 2.284, "tauc_gap_ev": 2.033, "bulk_modulus_gpa": 8.123, "shear_modulus_gpa": 4.63, "electronic_dielectric_constant": 5.273, "hse06_gap_between_levels_at_gamma_ev": 2.272, "failures": [], "structure_from_the_learned_potential": {"cubic_cell_side_angstrom": 14.348, "positions_angstrom": {"Ge": [[10.253, 8.635, 3.844], [10.154, 8.596, 8.583], [6.663, 12.305, 12.517], [12.556, 2.383, 12.548], [10.921, 8.644, 12.168], [5.29, 0.116, 14.058], [8.941, 3.243, 3.6], [2.476, 4.302, 3.681], [11.351, 10.239, 1.134], [0.025, 11.926, 0.401], [12.249, 6.0, 12.618], [13.804, 0.762, 9.628], [8.106, 10.974, 2.723], [9.371, 11.116, 5.982], [13.356, 13.654, 6.601], [12.476, 7.777, 6.541], [4.639, 1.816, 2.618], [13.9, 0.47, 0.665], [10.996, 2.284, 1.636]], "S": [[0.073, 2.187, 13.713], [5.214, 9.084, 8.879], [7.428, 14.192, 13.449], [8.995, 1.468, 2.24], [3.903, 4.499, 5.433], [12.909, 7.849, 11.553], [2.449, 2.234, 2.855], [11.216, 10.528, 13.286], [5.688, 1.709, 4.611], [0.876, 10.651, 13.148], [8.095, 8.862, 3.482], [10.681, 2.358, 13.763], [12.12, 0.739, 11.087], [5.195, 6.659, 13.953], [5.665, 13.674, 9.598], [12.049, 9.498, 7.883], [13.597, 13.077, 8.743], [6.656, 7.29, 0.932], [9.929, 11.846, 1.758], [7.603, 6.261, 9.4], [12.751, 13.24, 13.932], [1.95, 11.974, 6.269], [5.389, 9.567, 5.469], [11.135, 10.483, 4.72], [0.179, 1.178, 6.278], [5.018, 14.105, 1.912], [11.067, 8.162, 1.832], [1.376, 1.036, 10.773], [8.93, 2.33, 5.604], [1.053, 12.226, 11.769]], "Se": [[7.795, 12.321, 4.648], [5.791, 7.241, 11.949], [13.513, 2.354, 7.853], [3.447, 11.256, 3.176], [14.306, 11.936, 5.292], [1.616, 8.019, 8.95], [1.989, 4.075, 9.023], [10.059, 12.713, 7.58], [1.068, 5.643, 14.202], [3.125, 5.328, 10.745], [9.97, 6.613, 12.95], [6.673, 0.674, 8.259], [0.259, 4.669, 4.403], [1.736, 7.239, 1.458], [4.546, 7.262, 7.999], [4.169, 2.423, 6.035], [12.834, 6.003, 8.061], [13.562, 10.468, 2.019], [0.741, 10.112, 9.2], [10.609, 6.205, 8.883], [6.57, 5.989, 7.495], [4.368, 2.232, 13.587], [8.399, 9.255, 7.112], [9.571, 4.005, 7.014], [2.417, 11.432, 10.291], [1.067, 6.305, 5.898], [5.614, 3.257, 1.002], [1.487, 13.604, 1.21], [8.15, 5.768, 1.349], [7.671, 2.306, 9.722], [5.101, 10.732, 7.258], [6.647, 5.161, 11.023], [1.521, 6.905, 11.155], [6.228, 10.942, 1.241], [7.138, 4.764, 3.307], [9.498, 9.648, 10.579], [11.104, 14.105, 6.016], [12.832, 1.179, 2.633], [13.138, 5.563, 0.42], [7.324, 10.301, 13.603], [12.806, 4.251, 11.137], [10.929, 4.322, 2.854], [2.746, 1.906, 9.29], [7.089, 12.042, 10.19], [3.426, 9.349, 4.46], [0.063, 8.333, 5.309], [10.708, 6.815, 5.246], [3.288, 12.961, 4.892], [9.806, 2.548, 8.824], [3.479, 6.077, 2.452], [4.334, 12.658, 12.89]]}}, "structure_relaxed_by_dft": {"cubic_cell_side_angstrom": 14.406, "positions_angstrom": {"Ge": [[10.26, 8.684, 3.855], [10.247, 8.668, 8.612], [6.601, 12.369, 12.555], [12.614, 2.407, 12.588], [10.956, 8.694, 12.231], [5.255, 0.149, 14.111], [8.98, 3.241, 3.614], [2.529, 4.377, 3.693], [11.334, 10.292, 1.144], [0.006, 11.964, 0.359], [12.25, 6.021, 12.735], [13.881, 0.756, 9.664], [8.064, 10.994, 2.751], [9.396, 11.149, 6.003], [13.407, 13.717, 6.616], [12.522, 7.811, 6.524], [4.62, 1.822, 2.627], [13.978, 0.469, 0.61], [11.044, 2.279, 1.625]], "S": [[0.098, 2.206, 13.733], [5.331, 9.09, 9.02], [7.394, 14.241, 13.505], [9.031, 1.477, 2.232], [4.021, 4.585, 5.39], [12.986, 7.89, 11.753], [2.442, 2.289, 2.88], [11.157, 10.596, 13.355], [5.703, 1.719, 4.601], [0.808, 10.635, 13.179], [8.083, 8.88, 3.508], [10.732, 2.365, 13.808], [12.168, 0.781, 11.109], [5.281, 6.614, 14.044], [5.679, 13.829, 9.617], [12.111, 9.574, 7.843], [13.628, 13.136, 8.766], [6.775, 7.305, 0.896], [9.87, 11.88, 1.766], [7.745, 6.172, 9.524], [12.819, 13.306, 13.926], [1.989, 12.109, 6.339], [5.395, 9.542, 5.588], [11.151, 10.543, 4.697], [0.156, 1.205, 6.302], [4.988, 14.157, 1.91], [11.064, 8.206, 1.83], [1.404, 0.996, 10.798], [8.879, 2.359, 5.639], [0.958, 12.142, 11.729]], "Se": [[7.771, 12.329, 4.701], [5.75, 7.175, 12.003], [13.562, 2.359, 7.902], [3.554, 11.34, 3.274], [14.394, 11.982, 5.357], [1.745, 7.989, 8.903], [2.067, 4.052, 9.056], [10.085, 12.784, 7.564], [0.988, 5.651, 14.22], [3.162, 5.336, 10.796], [9.958, 6.657, 12.975], [6.782, 0.779, 8.359], [0.311, 4.696, 4.452], [1.671, 7.255, 1.417], [4.696, 7.237, 8.174], [4.223, 2.503, 6.036], [12.936, 6.088, 8.077], [13.543, 10.572, 2.023], [0.89, 10.09, 9.094], [10.694, 6.293, 8.91], [6.705, 5.993, 7.606], [4.377, 2.291, 13.67], [8.432, 9.317, 7.196], [9.593, 4.015, 7.02], [2.459, 11.422, 10.35], [1.056, 6.327, 5.986], [5.65, 3.271, 1.049], [1.492, 13.636, 1.178], [8.257, 5.765, 1.347], [7.877, 2.321, 9.842], [5.179, 10.738, 7.37], [6.666, 5.117, 11.104], [1.472, 6.862, 11.072], [6.172, 10.94, 1.261], [7.193, 4.776, 3.288], [9.613, 9.754, 10.6], [11.161, 14.17, 6.015], [12.896, 1.167, 2.581], [13.138, 5.52, 0.473], [7.245, 10.349, 13.655], [12.83, 4.309, 11.215], [10.993, 4.3, 2.888], [2.76, 1.866, 9.285], [6.973, 12.085, 10.206], [3.409, 9.461, 4.6], [0.069, 8.33, 5.294], [10.723, 6.859, 5.247], [3.275, 13.117, 4.944], [9.958, 2.552, 8.806], [3.466, 6.13, 2.36], [4.277, 12.764, 12.923]]}}, "run_times": ["melt and quench on a learned NEP in LAMMPS, and an anneal on PET-MAD-S 1.6, 6 runs (100 atoms): 1,187 to 1,352 s each on 4 vCPUs (AMD EPYC).", "r²SCAN+rVV10 relaxation in VASP, 6 runs (100 atoms): 394 to 5,416 s each on 16 vCPUs (AMD EPYC, Intel Xeon).", "r²SCAN response to a field in VASP, with no result: 3,189 s on 16 vCPUs (Intel Xeon).", "r²SCAN+rVV10 elastic constants in VASP, with no result: 811 s on 16 vCPUs (Intel Xeon).", "HSE06 levels in VASP, 3 runs (100 atoms): 159 to 307 s each on 16 vCPUs (AMD EPYC).", "r²SCAN optical spectrum in VASP, 3 runs (100 atoms): 421 to 759 s each on 16 vCPUs (AMD EPYC, Intel Xeon).", "r²SCAN response to a field in VASP, 2 runs (100 atoms): 1,789 to 3,094 s each on 16 vCPUs (AMD EPYC).", "r²SCAN+rVV10 force constants in VASP, 2 runs (100 atoms): 752 to 780 s each on 16 vCPUs (Intel Xeon).", "r²SCAN+rVV10 elastic constants in VASP, 4 runs (100 atoms): 1,086 to 1,413 s each on 16 vCPUs (AMD EPYC, Intel Xeon)."]}